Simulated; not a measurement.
{"formula": "Y2MnGaC", "space_group": "P4/mmm", "property": "orbital make-up of the electronic states", "method": {"name": "r²SCAN, with Löwdin's projections of the states", "program": "our DFT code", "known_error": "In our tests on 61 crystals, our DFT code and VASP agreed within 0.05 eV on a centre and 1 point on a share nine times in ten, but another choice of orbitals often changes a share by 10 to 60% of itself, and typically moves a centre by 0.1 eV, or by 0.3 for an early metal's d and 0.7 for a metal's p."}, "notes": ["Our DFT code projects the states on free atoms' orbitals, made orthogonal by Löwdin's method, and our own script averages over energy, so counts and shares are approximate.", "A shell's centre is the mean energy of the middle 80% of its filled states, over all its element's atoms, and its marks are the means around their 10% and 90% points. Its count includes its share of the bonds, so a formally empty shell has one too.", "Energies are from the Fermi level, and states are counted down to −12 eV, or −17 for Y 4d, Ga 4s, Ga 4p and C 2p. A shell may have gaps between its marks, so its centre is a mean and needn't be a level. Weight in a distant band can pull a mark far out, and the centre too.", "Densities of states are of both spins, and are converged to about 5%, except beside narrow peaks and in dips. Those at the Fermi level are averaged over about 0.1 eV, so beside a steep edge they take in its tail.", "The rest of the states lies in shells that aren't named, such as most elements' outer s, or in no orbital, as between the atoms. Most metals' empty p shells aren't projected on, so their neighbours' counts and shares take in part of that weight.", "The d shell of Y is wide enough to take in part of the neighbours' states, so its weight in the filled states and at the Fermi level can be too high.", "The remaining notes are on the crystal's structure and ground state.", "r²SCAN can give a metal moments that are too large, or that the real one lacks, and can choose the wrong order."], "values": {"filled_shells": {"Y 4d": {"electrons_per_atom": 2.0, "centre_eV": -2.39, "lower_mark_eV": null, "upper_mark_eV": -0.4}, "Mn 3d": {"electrons_per_atom": 5.5, "centre_eV": -3.04, "lower_mark_eV": -4.4, "upper_mark_eV": -1.2}, "Ga 4s": {"electrons_per_atom": 1.2, "centre_eV": -6.28, "lower_mark_eV": -6.9, "upper_mark_eV": -4.3}, "Ga 4p": {"electrons_per_atom": 2.5, "centre_eV": -1.68, "lower_mark_eV": -3.6, "upper_mark_eV": -0.5}, "C 2p": {"electrons_per_atom": 3.5, "centre_eV": -2.84, "lower_mark_eV": -4.7, "upper_mark_eV": -1.2}}, "states_at_the_fermi_level_per_eV_per_atom": 0.39, "mean_states_per_eV_per_atom_in_ranges_from_the_fermi_level": {"−1.5 to 0 eV": 0.59, "−0.3 to 0 eV": 0.44, "0 to 0.3 eV": 0.35, "0 to 1.5 eV": 0.52}, "shares_at_the_fermi_level_percent": {"Y 4d": 48, "Ga 4p": 20, "Mn 3d": 17, "C 2p": 6, "Ga 4s": 1, "the rest": 8}, "states_at_the_fermi_level_per_eV_per_atom_of_its_element": {"Y 4d": 0.47, "Mn 3d": 0.34, "Ga 4s": 0.022, "Ga 4p": 0.39, "C 2p": 0.11}}, "structure": {"cell": {"a": 4.925, "c": 3.946}, "sites": [["Y", "2e", 0, 0.5, 0.5], ["Mn", "1a", 0, 0, 0], ["Ga", "1c", 0.5, 0.5, 0], ["C", "1b", 0, 0, 0.5]], "relaxed_in": "r²SCAN", "starting_structure": "a calculated one from the Alexandria database"}, "ground_state": {"method": "r²SCAN", "program": "our DFT code", "energy_above_hull_meV_per_atom": 0, "magnetic_order": "antiferromagnetic"}, "notes_on_the_results": {"notes": ["Part of Y 4d lies far down, among the s bands, which pull its lower mark down to −7.2 eV, so that isn't given as a value.", "Within 1.5 eV of the Fermi level the density of states, per eV and atom and averaged over about 0.1 eV, is highest (1.10) at −1.20 eV. It stays above half of that from −2.33 to −0.93 eV, which reaches beyond those 1.5 eV. Within 1.5 eV of the Fermi level it is lowest (0.29) at +0.30 eV."]}, "run_times": {"this_property": ["Our DFT code, r²SCAN single point with density of states (10 atoms, 245 k-points, 1,521-point k-mesh for the density of states, spin-polarised): 19 s on 16 vCPUs (AMD EPYC)."]}}